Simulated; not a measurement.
{"formula": "BaPdO2", "space_group": "Cmcm", "property": "band gap under pressure", "method": {"name": "r²SCAN, from cells of slightly less and more volume with the shape and atoms relaxed, at 0 K", "program": "dft", "known_error": "In our tests of r²SCAN on nine mostly stiff crystals without moments, the gap's dE/d ln V was on average 1.0 eV from the measured one and its dE/dP 7 meV per GPa, though a soft crystal's error per GPa can be many times that."}, "notes": ["The remaining notes are on the crystal's structure and ground state.", "In our tests on compounds of Rh, Ir, Pd, Pt or Au with oxygen or a halogen, the gap in r²SCAN was typically 30 to 50% narrower than HSE06's, which may itself be too wide."], "caution": "Some of these results are doubtful; see the notes after them.", "values": {"gap_slope_with_pressure_meV_per_GPa": 6.8, "gap_slope_with_log_volume_eV": -0.49, "least_direct_gap_slope_with_log_volume_eV": -0.48, "hydrostatic_bulk_modulus_GPa": 72.2}, "structure": {"cell": {"a": 4.553, "b": 11.133, "c": 5.998}, "sites": [["Ba", "4c", 0, 0.1889, 0.25], ["Pd", "4c", 0, 0.4938, 0.25], ["O", "8f", 0, 0.376, 0.5103]], "relaxed_in": "r²SCAN", "starting_structure": "a calculated one, made by putting other elements into a structure from the Materials Project or the Crystallography Open Database and relaxing it with the learned potential PET-OMat"}, "ground_state": {"method": "r²SCAN", "program": "dft", "energy_above_hull_meV_per_atom": 21, "band_gap_eV": 1.91, "magnetic_order": "none"}, "notes_on_the_results": {"notes": ["With 2% less and more volume (steps of 0.02 in ln V), and the shape and atoms relaxed, the pressure changes by +1.52 and −1.37 GPa, which is a bulk modulus of 72.2 GPa. Each 1% of volume changes a by 0.71%, b by 0.15% and c by 0.15%.", "The r²SCAN gap changes by +9 meV when squeezed and by −10 meV when stretched, so dE/d ln V is −0.49 eV and dE/dP is 6.8 meV per GPa.", "The least direct gap changes by +10 meV when squeezed and by −10 meV when stretched, so its dE/d ln V is −0.48 eV and its dE/dP is 6.7 meV per GPa.", "A slope of under 1 eV in the volume is within the method's error, so even its sign is unsure.", "The remaining notes are on the crystal's structure and ground state.", "The crystal lies 21 meV per atom above another structure of this formula, one from our own calculations in space group Pnma."]}, "run_times": {"this_property": ["r²SCAN relaxation in a fixed cell, 6 runs (8 atoms, 300 k-points): from 7 s to 11 s (both of those: 3 steps) on 16 vCPUs (AMD EPYC), summing to 53 s.", "r²SCAN single point with band energies, 3 runs (8 atoms, 72 k-points, bands at 52 k-points): 11 to 12 s each on 4 vCPUs (AMD EPYC), summing to 34 s.", "Together these used 16 vCPU-minutes."]}}